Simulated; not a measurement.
{"formula": "Nb3Mo3SnSi", "space_group": "R3", "property": "optical response and colour of a metal", "method": {"name": "r²SCAN", "program": "dft", "known_error": "In our tests on 21 metals, its reflectance near 633 nm missed the measured one by 4 percentage points in the median, but by 19 to 28 in copper, TiN and AuAl₂, and in an earlier test by 38 in VN."}, "notes": ["The spectrum is that of independent particles, without local fields or spin–orbit coupling. The free electrons' damping isn't calculated, but taken as 0.1 eV. The transitions between bands are smeared by 0.1 eV, and their lifetimes, which would smooth peaks and dips, are left out.", "A reflectance is a flat surface's at normal incidence, and the colour is that of its mirror reflection in daylight. They and ε are means over polarisations. The film is free-standing and has that mean ε, and the sunlight is AM1.5G. The sphere is far smaller than the wavelength, and a value for a range is a mean over photon energy.", "The lowest plasmon is taken as the first energy at which ε₁ rises through zero with an ε₂ under 2, or under 5 if that zero is sharp. The strongest peak of energy loss can lie far higher. Over 8 eV ε₁ often grazes zero, so the plasmon can be many eV wide, and another zero could have counted. Its energy hasn't been tested against measurement.", "The remaining notes are on the crystal's structure and ground state.", "r²SCAN puts grey tin, the reference for Sn, about 0.1 eV per atom too far below white tin, the metal (against the real difference in Mehl et al., arXiv:2010.07168). So a metal's formation energy can be about 0.1 eV too high for each Sn atom, as our fit to measured intermetallics also finds, with a wide scatter. That changes its energy above the hull only where elemental Sn is a competing phase."], "values": {"unscreened_plasma_energy_of_free_electrons_eV": 3.0, "polarisation_of_plasmon_and_onset": "none, as they are those of the mean ε", "lowest_plasmon_eV": 20.36, "interband_onset_eV": null, "reflectance_percent": {"450 nm": 57, "550 nm": 59, "633 nm": 59, "650 nm": 58}, "permittivity_at_633_nm": {"ε1": 7.3, "ε2": 34}, "interband_ε2": {"0.5 eV": 66, "0.75 eV": 61, "1 eV": 62, "1.25 eV": 49, "1.5 eV": 35, "2 eV": 34, "3 eV": 24, "5 eV": 11}, "colour_CIELAB": {"L*": 81, "a*": 0, "b*": 2, "C*": 2}, "sunlight_absorbed_by_an_opaque_piece_percent": 38, "daylight_through_a_10_nm_film_percent": 14, "width_of_hyperbolic_range_eV": 0.0, "absorption_of_a_small_sphere_in_water_um2_per_um3": {"400 to 700 nm": 9.3, "700 to 1350 nm": 3.4}, "mean_interband_ε2_from_800_to_2500_nm": 54}, "structure": {"cell": {"a": 7.198, "c": 8.831}, "sites": [["Nb", "9b", 0.0047, 0.7513, 0], ["Mo", "9b", 0.0855, 0.4159, 0.1629], ["Sn", "3a", 0, 0, 0.7469], ["Si", "3a", 0, 0, 0.248]], "relaxed_in": "r²SCAN", "starting_structure": "a calculated one from the Materials Project"}, "ground_state": {"method": "r²SCAN", "program": "dft", "energy_above_hull_meV_per_atom": 41, "magnetic_order": "none"}, "notes_on_the_results": {"notes": ["The mean ε₁ first rises through zero at 0.42 eV, but with an ε₂ of 87 that is too damped to count as a plasmon. The lowest zero that is sharp, or has little loss, is the plasmon at 20.36 eV.", "The mean ε₂ of the transitions between bands is already over 1 at 0.3 eV, the lowest energy that is looked at, so no onset is given. A clear window, in which it stays under 1 just above the plasmon, is looked for only where the plasmon lies under 5 eV.", "The absorption of a small sphere of it in water has no strong, clear peak between 0.5 and 5 eV, but rises to 48 μm² per μm³ by 5 eV. The sphere's plasmon needs ε₁ near −3.5 and a small ε₂.", "From 2.81 eV to 3.05 eV, ε₁ is negative for one polarisation and positive for another, and that is the widest of several such stretches. But to count as hyperbolic it has to be larger in size than ε₂ in both, and no such range is 0.05 eV wide. Within that stretch it comes nearest at 2.89 eV, where ε is −0.96 + 25i across c and 1.0 + 25i along c."]}, "run_times": {"this_property": ["r²SCAN single point with independent-particle optics (8 atoms, 432 k-points, 123 bands, k·p interpolation between the k-points): 2.0 min on 4 vCPUs (AMD EPYC)."]}}